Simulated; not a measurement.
{"formula": "Sc6CoIn2", "space_group": "P-62m", "property": "Bader charges", "method": {"name": "r²SCAN, with Bader's analysis of the density", "program": "our DFT code", "known_error": "In our tests on over 100 crystals, our DFT code's and VASP's mean charges of an element differed by 0.01 e in the median, and by about 0.3 e at most, in perchlorates, where our DFT code's match a calculation with all the electrons."}, "notes": ["A Bader charge is not an oxidation state: in a salt it's usually smaller, and in an alloy it also counts how the atoms share the space.", "Our own script averages the atoms' charges, and gives any maximum of the density on a bond between two like atoms of a non-metal or metalloid to those atoms.", "Electrons between the atoms, as in an electride, count as an atom's unless the density has a maximum there.", "The remaining notes are on the crystal's structure and ground state.", "r²SCAN puts the magnetic metals Cr, Fe and Co too low in energy beside many of their compounds, so one that has been made can seem unstable, most of all where that element is among its competing phases.", "r²SCAN can give a metal moments that are too large, or that the real one lacks, and can choose the wrong order."], "structure": {"cell": {"a": 8.162, "c": 3.455}, "sites": [["Sc", "3f", 0.3875, 0, 0], ["Sc", "3g", 0.7589, 0, 0.5], ["Co", "1a", 0, 0, 0], ["In", "2d", "1/3", "2/3", 0.5]], "relaxed_in": "r²SCAN", "starting_structure": "a calculated one from the Alexandria database"}, "values": {"mean_charges_e": {"Sc": 1.27, "Co": -3.15, "In": -2.23}, "mean_basin_volumes_Å3": {"Sc": 14.5, "Co": 33.9, "In": 39.4}}, "ground_state": {"method": "r²SCAN", "program": "our DFT code", "energy_above_hull_meV_per_atom": 32, "magnetic_order": "ferromagnetic"}, "run_times": {"this_property": ["Our DFT code, r²SCAN single point with Bader charges, 2 runs (9 atoms, 504 k-points, spin-polarised): 6.0 to 13 min each on 4 vCPUs (Intel Xeon)."]}}